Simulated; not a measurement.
{"formula": "Li3Mg2ReO6", "space_group": "C2/m", "property": "orbital make-up of the electronic states", "method": {"name": "r²SCAN, with Löwdin's projections of the states", "program": "our DFT code", "known_error": "In our tests on 61 crystals, our DFT code and VASP agreed within 0.05 eV on a centre and 1 point on a share nine times in ten, but another choice of orbitals often changes a share by 10 to 60% of itself, and typically moves a centre by 0.1 eV, or by 0.3 for an early metal's d and 0.7 for a metal's p."}, "notes": ["Our DFT code projects the states on free atoms' orbitals, made orthogonal by Löwdin's method, and our own script averages over energy, so counts and shares are approximate.", "A shell's centre is the mean energy of the middle 80% of its filled states, over all its element's atoms, and its marks are the means around their 10% and 90% points. Its count includes its share of the bonds, so a formally empty shell has one too.", "What a shell has below the lowest energy that is counted, as in the 2s bands of N, O and F, is left out, so its count can be short.", "Energies are from the valence-band top, and states are counted down to −12 eV. A shell may have gaps between its marks, so its centre is a mean and needn't be a level. Weight in a distant band can pull a mark far out, and the centre too.", "The shares of the highest filled and the lowest empty state are means over any states that are degenerate with them. Those within 0.3 eV can differ, since a flatter band nearby can outweigh that state.", "The rest of the states lies in shells that aren't named, such as most elements' outer s, or in no orbital, as between the atoms. Most metals' empty p shells aren't projected on, so their neighbours' counts and shares take in part of that weight.", "These states are calculated without spin–orbit coupling, which would split Re 5d.", "The remaining notes are on the crystal's structure and ground state.", "The magnetic orders were compared without spin–orbit coupling, which is strong on Re, and can change which is lowest.", "r²SCAN can choose the wrong magnetic order, or give one to a crystal that really has none."], "caution": "The crystal's structure or ground state is in some doubt; see the notes after the results.", "values": {"filled_shells": {"Re 5d": {"electrons_per_atom": 4.4, "centre_eV": -4.82, "lower_mark_eV": -7.1, "upper_mark_eV": -0.1}, "O 2p": {"electrons_per_atom": 5.2, "centre_eV": -4.33, "lower_mark_eV": -6.7, "upper_mark_eV": -2.8}}, "shares_within_0.3_eV_of_the_valence_band_top_percent": {"Re 5d": 59, "O 2p": 37, "the rest": 5}, "shares_within_0.3_eV_of_the_conduction_band_bottom_percent": {"Re 5d": 61, "O 2p": 35, "the rest": 4}, "shares_of_the_highest_filled_state_percent": {"Re 5d": 58, "O 2p": 37, "the rest": 4}, "shares_of_the_lowest_empty_state_percent": {"Re 5d": 61, "O 2p": 34, "the rest": 5}}, "structure": {"cell": {"a": 5.146, "b": 8.949, "c": 5.109, "beta": 109.6}, "sites": [["Li", "2a", 0, 0, 0], ["Li", "4g", 0, 0.3293, 0], ["Mg", "4h", 0, 0.1679, 0.5], ["Re", "2d", 0, 0.5, 0.5], ["O", "4i", 0.2589, 0, 0.7251], ["O", "8j", 0.2371, 0.3396, 0.7321]], "relaxed_in": "r²SCAN", "starting_structure": "a calculated one from the Open Quantum Materials Database"}, "ground_state": {"method": "r²SCAN", "program": "our DFT code", "energy_above_hull_meV_per_atom": 47, "magnetic_order": "antiferromagnetic"}, "notes_on_the_results": {"notes": ["The remaining notes are on the crystal's structure and ground state.", "In its magnetic order, a distortion strains the crystal by up to 0.7% and shifts atoms by up to 0.05 Å, which is averaged out in the structure that is given.", "Without a U, the gap in r²SCAN of a compound with moments on an open d shell can be several times too narrow."]}, "run_times": {"this_property": ["Our DFT code, r²SCAN single point with density of states (24 atoms, 144 k-points, 924-point k-mesh for the density of states, spin-polarised): 2.1 min on 16 vCPUs (Intel Xeon)."]}}